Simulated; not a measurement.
{"formula": "U(P2S6)2", "space_group": "I4_1/a", "property": "magnetic ground state among collinear orders", "method": {"name": "r²SCAN+rVV10", "program": "dft", "known_error": "On compounds of Ce, Yb and the actinides in our tests, it told rightly whether a magnet has a net moment or is an antiferromagnet in 29 of 41, and gave moments to 30 of 43 that have no magnetic order."}, "notes": ["The moments are spins alone, and a site's is that within a sphere whose radius is about 0.4 of its atom's shortest bond.", "The values with spin–orbit coupling rest on a further run, with no atom moved and the spins started along c. All the others leave it out.", "A partly filled 5f shell has several states in r²SCAN, and a calculation can end in one that is up to 0.1 eV per atom above the lowest, with another gap and another ranking of the magnetic orders.", "The moments on uranium are the spins alone, without the orbital moment, which opposes the spin and is usually as large or larger. The real moments on uranium, and their order, may be quite different, or they may vanish.", "r²SCAN puts the filled 5f levels of uranium too high and the empty ones too low, so the real gap may be much wider than r²SCAN's.", "With spin–orbit coupling a gap in r²SCAN+rVV10 is usually too narrow, so it needn't be nearer the real one than the gap without."], "caution": "Some of these results are doubtful; see the notes after them.", "values": {"magnetic_order": "ferromagnetic", "kind_of_order_is_decided_in_this_method": false, "net_moment_μB_per_formula_unit": 2.0, "magnetisation_T": 0.057, "site_moments_μB": {"U": 1.88}, "with_spin_orbit": {"sizes_of_spin_moments_μB": {"U": 1.77}, "net_spin_moment_μB_per_formula_unit": 1.91}, "without_it_on_the_same_k_points": {"sizes_of_spin_moments_μB": {"U": 1.88}, "net_spin_moment_μB_per_formula_unit": 2.0}, "list_of_orders_from_another_structure_or_filling": [{"order": "parallel spins", "energy_meV_per_magnetic_atom": 0}, {"order": "spins opposed in half of the U–U pairs at 6.91 Å", "energy_meV_per_magnetic_atom": 0.1}, {"order": "spins opposed in 1/4 of the U–U pairs at 6.91 Å", "energy_meV_per_magnetic_atom": 0.2}, {"order": "spins opposed in all of the U–U pairs at 6.91 Å", "energy_meV_per_magnetic_atom": 0.4}]}, "structure": {"origin_choice": 2, "cell": {"a": 12.915, "c": 9.859}, "sites": [["U", "4a", 0, 0.25, 0.125], ["P", "16f", 0.0054, 0.0661, 0.3805], ["S", "16f", 0.0654, 0.4175, 0.5741], ["S", "16f", 0.082, 0.3687, 0.9029], ["S", "16f", 0.0955, 0.4305, 0.2272]], "relaxed_in": "r²SCAN+rVV10", "starting_structure": "a calculated one from the Materials Project"}, "ground_state": {"method": "r²SCAN+rVV10", "program": "dft", "energy_above_hull_meV_per_atom": 0}, "notes_on_the_results": {"notes": ["By their coarse meshes of k-points, the list's energies can be several meV off.", "The runs in the list of orders had another structure, spin state or filling of the orbitals than the ground state, so their energies don't measure the coupling of its spins.", "The lowest orders that were compared lie within 1 meV per magnetic atom of each other, so in this method the crystal would order only below about 10 K, if at all, unless other pairs of spins couple more strongly.", "The magnetic order is undecided, since the lowest states are too close to rank with confidence. One of them has opposed spins and no net moment, and the values are for another.", "This is the lowest state found from 14 collinear starts. The list's distances and energies, per U, are from rougher runs with fewer k-points, on one structure close to the final one. With the two compared states relaxed and with the full k-points, the best other state lies 0.1 meV per U higher.", "Parallel spins gain 200 meV per U on leaving the crystal's symmetry, under which the electrons share a degenerate level's orbitals equally. That comes from filling some of those orbitals rather than others, together with the distortion, and mostly from the filling if the atoms hardly move.", "Spin–orbit coupling, which the search of orders leaves out, splits an f shell's levels by itself, so the real crystal may gain nothing by distorting.", "A distortion to a lower symmetry strains the crystal by up to 0.3% and shifts atoms by up to 0.02 Å, which is averaged out in the structure that is given. Before that averaging, U has 8 S at 2.81 to 2.89 Å."]}}